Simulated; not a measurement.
{"formula": "CuMg2F6", "space_group": "P4_2/mnm", "property": "Bader charges", "method": {"name": "r²SCAN+U (U = 3 eV on Cu), with Bader's analysis of the density", "program": "our DFT code", "known_error": "In our tests on over 100 crystals, our DFT code's and VASP's mean charges of an element differed by 0.01 e in the median, and by about 0.3 e at most, in perchlorates, where our DFT code's match a calculation with all the electrons."}, "notes": ["A Bader charge is not an oxidation state: in a salt it's usually smaller, and in an alloy it also counts how the atoms share the space.", "Our own script averages the atoms' charges, and gives any maximum of the density on a bond between two like atoms of a non-metal or metalloid to those atoms.", "The remaining notes are on the crystal's structure and ground state.", "In our tests on five chlorides and bromides, the gap in r²SCAN with a U was up to 1.5 eV too narrow. We have tested no fluoride, whose gap may be several eV too narrow.", "r²SCAN+U can choose the wrong magnetic order, or give one to a crystal that really has none."], "structure": {"cell": {"a": 4.586, "c": 9.368}, "sites": [["Cu", "2a", 0, 0, 0], ["Mg", "4e", 0, 0, 0.3319], ["F", "4f", 0.2987, 0.2987, 0], ["F", "8j", 0.2996, 0.2996, 0.3284]], "relaxed_in": "r²SCAN+U (U = 3 eV on Cu)", "starting_structure": "a calculated one from the Alexandria database"}, "values": {"mean_charges_e": {"Cu": 1.48, "Mg": 1.8, "F": -0.85}, "mean_basin_volumes_Å3": {"Cu": 8.8, "Mg": 4.5, "F": 13.5}}, "ground_state": {"method": "r²SCAN+U", "program": "our DFT code", "energy_above_hull_meV_per_atom": 16, "magnetic_order": "antiferromagnetic"}, "run_times": {"this_property": ["Our DFT code, r²SCAN+U single point with Bader charges (36 atoms, 96 k-points, spin-polarised): 55 s on 16 vCPUs (AMD EPYC)."]}}